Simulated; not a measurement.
{"step": "Mo((CH3)3CN)* → Mo(CH3C(CH2)(CH3)N)* + H*", "face": "Mo(321)", "about": "Part of a network of reactions for the thermal atomic layer deposition of Mo on itself. The slab was cut from the crystal at rev-vdW-DF2's lattice (a = 3.149 Å), and is 8.2 Å thick, with its lowest 45% of atoms held. It has narrow (110) terraces, between close-packed steps. In rev-vdW-DF2's tests of this slab with Cl, CO and an adatom, a finer k-mesh than the energies' moved an energy of adsorption by up to 0.02 eV (0.9%), a wider cell (where the site was the same) by 0.010 eV (0.5%), and more held layers by 0.007 eV (0.4%), where the percentages are of those energies' mean size.", "method": "Plane-wave PAW DFT in our DFT code. rev-vdW-DF2 made the structures and vibrations, from starts that learned potentials proposed, and r²SCAN+rVV10, optB88-vdW and RPBE are single points on those structures. optB88-vdW is close kin to rev-vdW-DF2, so their agreement shows little, and RPBE has no dispersion, so it binds large fragments too weakly. A star marks what is adsorbed. Each fragment is alone in its cell on a clean face, where a film that grows is crowded and rough. Energies are electronic, with no zero-point energy unless they say so. The slab is Mo66, with its lowest 30 atoms held, in a cell of 1.11 nm² by 27.5 Å, with a dipole correction. Its k-mesh is 2×2 shifted for structures and 3×3 for energies, which are extrapolated from a Gaussian smearing of 0.2 eV. Each energy had a search for lower electronic states. rev-vdW-DF2's also tested for a magnet, and the other methods have spin only where it found one. Wavenumbers are with the slab held still, so by the reduced mass the stretch of a bond to one of its atoms is too low, by up to about half where that atom is much the lighter. Reactants and products are each at their lowest found, and apart, from runs that aren't among those timed here. Atoms count as bonded within 1.22 times the sum of their covalent radii plus 0.1 Å, and hollows of different stacking aren't told apart.", "search": "The learned potential PET-MAD began 18 scans and 40 guesses with the bonds half made, and refined the lowest, which it also tried at 24 other places. Another learned potential climbed from 32 copies of the lowest tops. DFT tried 3 of the lowest paths, and a lower one may exist. Moves between sites and conformers are taken to be faster than the step. One calculator jumped between all these structures, which is the likely cause of any warning on its trajectory's energy.", "known_errors": ["Against 15 barriers of small molecules on Ru, Rh, Ir and NiAl, derived from measurements (three are those of functionals that match molecular beams, one of them RPBE), the mean absolute error was 0.41 eV (46% of the mean size) in rev-vdW-DF2, 0.50 (55%) in r²SCAN+rVV10, 0.35 (39%) in optB88-vdW and 0.16 (18%) in RPBE. On average rev-vdW-DF2 put the 7 from the gas 0.56 eV (77%) too low, the 5 splittings on the surface 0.29 eV (31%) too low and the 3 recombinations 0.28 eV (22%) too high. In rev-vdW-DF2, 29 differences between them of over 0.2 eV (0.87 on average) were 58% off, and 86% had the right sign. So rev-vdW-DF2 missed our pass mark (0.2 eV and 25%, with differences under 50% off and 85% right in sign). RPBE met it. Trends between faces are barely tested. No measured case had a halogen, a precursor or a large ligand, or was on Mo or a silicide.", "In all 26 whole reactions that were checked against tabulated enthalpies (of metal halides, carbonyls and RuO₄), all four methods put the way from the gaseous precursor to the film too far uphill, by a mean 1.6 to 1.9 eV a molecule (47% to 57% of the mean size). Their spread doesn't show this error, and how it's shared among the steps is unknown.", "A random 162 steps were searched again on PET-MAD alone, about three times as hard and from another seed. In rev-vdW-DF2 its top was over 0.1 eV lower (about 14% of a typical barrier) in 24, and that much higher in 11. Only 10 of the lower ones were converged saddles that lead to the products, and those were at most 0.5 eV lower.", "As a test of the program alone, VASP made r²SCAN+rVV10 single points on the same structures for 1099 steps of smaller fragments without spin. Its barriers differed from our DFT code's by a mean 0.004 eV (0.6% of their mean size), and by at most 0.03."], "outcome": "The top is a saddle that was converged on DFT's forces, with a negative curvature along its mode. DFT relaxations from its two sides gave the structures before and after it. Those could stop at 0.05 eV/Å, so either may be a shelf and no true minimum.", "top_above_the_reactants_eV": {"rev-vdW-DF2": 0.73, "r²SCAN+rVV10": 0.78, "optB88-vdW": 0.83, "RPBE": 0.87, "range": "0.14 eV, 17% of their mean size (0.10 eV without RPBE)"}, "reaction_energy_eV": {"rev-vdW-DF2": -0.47, "r²SCAN+rVV10": -0.53, "optB88-vdW": -0.35, "RPBE": 0.14, "range": "0.67 eV, 180% of their mean size (0.18 eV without RPBE)", "signs": "differ, but only by RPBE's"}, "rates": {"about": "By transition-state theory, at kT/h over the highest in free energy of the top and the two sides, with no tunnelling, diffusion or count of equivalent paths. Where two fragments meet, a constant is per site, and is to be multiplied by both coverages. The adsorbate's atoms vibrate harmonically on a rigid slab, with imaginary modes and those under 50 cm⁻¹ raised to that, which understates the entropy of what is loosely bound.", "°C": [200, 300, 400], "forward": {"rev-vdW-DF2_zero_point_change_to_the_top_eV": -0.17, "rev-vdW-DF2_prefactor_over_the_top_at_300_°C_per_s": "1.5e+12", "log10_rate_constant_per_s": {"rev-vdW-DF2": [6.2, 7.3, 8.1], "r²SCAN+rVV10": [5.7, 6.9, 7.7], "optB88-vdW": [5.2, 6.5, 7.4], "RPBE": [4.7, 6.1, 7.0], "range": [1.5, 1.2, 1.1], "range_without_RPBE": [1.0, 0.8, 0.7]}}, "backward": {"rev-vdW-DF2_zero_point_change_to_the_top_eV": 0.03, "rev-vdW-DF2_prefactor_over_the_top_at_300_°C_per_s": "2.5e+13", "log10_rate_constant_per_s": {"rev-vdW-DF2": [0.3, 2.6, 4.3], "r²SCAN+rVV10": [-0.9, 1.6, 3.4], "optB88-vdW": [0.4, 2.8, 4.4], "RPBE": [5.2, 6.7, 7.8], "range": [6.1, 5.1, 4.4], "range_without_RPBE": [1.3, 1.2, 1.0]}}}, "in_rev-vdW-DF2": {"apart": {"Mo((CH3)3CN)*": "Mo to 6 Mo; N to 2 Mo", "Mo(CH3C(CH2)(CH3)N)*": "Mo to 6 Mo; C to 1 Mo; H to 1 Mo; N to 3 Mo", "H*": "H to 2 Mo"}, "along_the_path": {"before": {"eV_against_the_top_on_the_structures_mesh": -0.74, "parting_C11–H12_Å": 1.1, "bonded": "Mo to 6 Mo; N to 2 Mo"}, "top": {"eV_against_the_top_on_the_structures_mesh": 0.0, "parting_C11–H12_Å": 1.58, "bonded": "Mo to 6 Mo; C to 1 Mo; H to 1 Mo; N to 2 Mo"}, "after": {"eV_against_the_top_on_the_structures_mesh": -0.98, "parting_C11–H12_Å": 2.81, "bonded": "Mo to 6 Mo; C to 1 Mo; C to 2 Mo; H to 3 Mo; N to 2 Mo"}}, "at_the_top": {"bonds_to_the_slab_Å": {"Mo1–Mo(s)": [2.38, 2.62, 2.75, 2.89, 2.96, 3.09], "C11–Mo(s)": [2.33], "H12–Mo(s)": [1.83], "N15–Mo(s)": [2.09, 2.12]}, "own_bonds_Å": {"C2–C6": 1.53, "C6–C7": 1.53, "C6–C11": 1.54, "Mo1–N15": 2.07, "C6–N15": 1.49}, "bader_charge_e": -0.94, "bader_charges_e": {"Mo1": 0.29, "C2": 0.02, "C6": 0.35, "C7": 0.01, "C11": -0.23, "N15": -1.23}, "work_function_eV": {"clean": 4.45, "with_it": 3.91}, "d_band_centre_of_the_bonded_atoms_when_clean_eV": -0.2, "largest_move_of_a_slab_atom_Å": 0.23, "wavenumbers_cm-1": "1063i 59 93 100 110 154 205 214 233 257 273 317 365 402 451 508 514 571 672 790 900 906 943 956 1002 1044 1129 1184 1207 1338 1352 1370 1422 1425 1440 1446 1603 2900 2917 2928 2987 2993 3000 3005 3007", "structure_Å": "Mo1 0.00 0.00 0.69; C2 -1.67 -0.46 3.91; H3 -2.26 -0.56 4.83; H4 -0.62 -0.70 4.14; H5 -1.72 0.58 3.57; C6 -2.19 -1.41 2.83; C7 -2.08 -2.86 3.29; H8 -2.64 -3.01 4.23; H9 -2.48 -3.55 2.53; H10 -1.02 -3.13 3.46; C11 -3.63 -1.06 2.41; H12 -4.16 -1.75 1.10; H13 -4.40 -1.66 2.91; H14 -3.86 0.01 2.57; N15 -1.43 -1.21 1.56; Mo(s) -0.86 0.15 -1.53; Mo(s) 1.18 -1.74 -1.40; Mo(s) 2.11 0.69 -0.70; Mo(s) 0.08 2.55 -0.67; Mo(s) -2.97 -0.68 0.21; Mo(s) -0.83 -2.54 0.07"}}, "run_times": ["a search for a fragment's poses with the learned potential PET-MAD (81 atoms): 559 s on 16 vCPUs (Intel Xeon).", "a search for a step's saddles with the learned potential PET-MAD (81 atoms): 605 s on 16 vCPUs (Intel Xeon).", "rev-vdW-DF2 search for a saddle and its ends in our DFT code, with the learned potential PET-MAD choosing the steps, 2 runs (81 atoms): 549 to 1,236 s each on 16 vCPUs (AMD EPYC).", "rev-vdW-DF2 relaxation of a slab in our DFT code (66 atoms): 29 s on 16 vCPUs (AMD EPYC).", "rev-vdW-DF2 single point on a slab in our DFT code, with a search for lower electronic states, 3 runs (66 to 81 atoms): 27 to 559 s each on 16 vCPUs (AMD EPYC).", "r²SCAN+rVV10 single point on a slab in our DFT code, with a search for lower electronic states, 2 runs (66 to 81 atoms): 185 to 375 s each on 16 vCPUs (AMD EPYC).", "optB88-vdW single point on a slab in our DFT code, with a search for lower electronic states, 2 runs (66 to 81 atoms): 40 to 135 s each on 16 vCPUs (AMD EPYC, Intel Xeon).", "RPBE single point on a slab in our DFT code, with a search for lower electronic states, 2 runs (66 to 81 atoms): 35 to 96 s each on 16 vCPUs (AMD EPYC).", "searches for saddles and their ends with a learned potential, and not DFT (81 atoms): 34 s on one shared H100.", "rev-vdW-DF2 force constants of an adsorbate by finite differences in our DFT code, 3 runs (81 atoms): 541 to 1,709 s each on 16 vCPUs (AMD EPYC, Intel Xeon)."]}